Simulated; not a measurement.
{"formula": "Zn2Al7", "space_group": "P-31m", "property": "plasma frequency and Fermi velocity", "method": {"name": "r²SCAN", "program": "The DFT code and BoltzTraP2 26.3.1", "known_error": "In our tests on 28 metals, its plasma frequencies missed the measured ones by 13% in the median and were mostly too high, most of all in the magnets Fe and FeSn, at 1.7 and 2.6 times the measured."}, "notes": ["BoltzTraP2 interpolated the bands from 3456 irreducible k-points. The sums over the Fermi surface are at 300 K, without spin–orbit coupling. The plasma frequency is Drude's, unscreened. All electrons are taken to have one mean free path λ, which isn't calculated. Correlations that make electrons heavier are left out."], "structure": {"cell": {"a": 4.885, "c": 6.838}, "sites": [["Zn", "2c", "1/3", "2/3", 0], ["Al", "1a", 0, 0, 0], ["Al", "6k", 0.3347, 0, 0.3321]], "relaxed_in": "r²SCAN", "starting_structure": "a calculated one from the Alexandria database"}, "values": {"plasma_frequency_eV": 10.84, "rms_fermi_velocity_1e5_m_per_s": 14.3, "resistivity_times_mean_free_path_1e-16_ohm_m2": 6.25, "lowest_plasma_frequency_eV": 10.74, "highest_plasma_frequency_eV": 10.89, "resistivity_times_mean_free_path_along_best_axis_1e-16_ohm_m2": 6.2, "resistivity_times_mean_free_path_along_worst_axis_1e-16_ohm_m2": 6.37}, "ground_state": {"method": "r²SCAN", "program": "dft", "energy_above_hull_meV_per_atom": 27, "magnetic_order": "none"}, "notes_on_the_results": {"notes": ["The plasma frequency is 10.89 eV in the ab plane and 10.74 along c, with a root mean square of 10.84. On their own k-mesh, these sums have 0.34 states per eV and atom at the Fermi level.", "The resistivity times λ is 6.20 × 10⁻¹⁶ Ω m² in the ab plane and 6.37 along c, with a harmonic mean of 6.25."]}, "run_times": {"this_property": ["r²SCAN single point with band energies (9 atoms, 384 k-points, bands at 80 k-points): 8 s on 4 vCPUs (AMD EPYC).", "r²SCAN single point with band energies, 9 runs (9 atoms, 384 k-points): from 6 s (bands at 185 k-points) to 18 s (bands at 1,728 k-points) on 16 vCPUs (AMD EPYC), summing to 90 s.", "BoltzTraP2, band interpolation and Boltzmann transport, 4 runs (9 atoms): from 16 s (6 bands, 80 irreducible k-points) to 23 s (7 bands, 1,233 irreducible k-points) on 4 vCPUs (AMD EPYC), summing to 77 s.", "BoltzTraP2, band interpolation and Boltzmann transport (9 atoms, 7 bands, 3,456 irreducible k-points): 52 s on 32 vCPUs (AMD EPYC).", "Together these used 57 vCPU-minutes."]}}